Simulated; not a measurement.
{"formula": "VNi5Zn4", "space_group": "P4/mmm", "property": "electric field gradients and quadrupole couplings", "method": {"name": "r²SCAN", "program": "our DFT code", "known_error": "In our tests on 74 crystals, 83 quadrupole couplings of various elements lay typically 10% from the measured ones, and within 25% four times in five, though small ones can be far off."}, "notes": ["The gradients are for atoms at rest. Vzz is the tensor's principal value of largest size. A coupling is the size of eQVzz/h, for the isotope's tabulated quadrupole moment Q (Stone, IAEA, INDC(NDS)-0833, 2021). A site's number counts its element's sites in the structure's order."], "caution": "Some of these results are doubtful; see the notes after them.", "values": {"sites": {"V": {"Vzz_1e21_V_per_m2": 1.52, "asymmetry": 0.0, "Vzz_axis": "along c", "isotope": "51V", "quadrupole_coupling_size_MHz": 1.92, "highest_NQR_line_MHz": 0.411}, "Ni1": {"Vzz_1e21_V_per_m2": 3.13, "asymmetry": 0.0, "isotope": "61Ni", "quadrupole_coupling_size_MHz": 12.3, "highest_NQR_line_MHz": 6.13}, "Ni2": {"Vzz_1e21_V_per_m2": -0.29, "asymmetry": 0.0, "isotope": "61Ni", "quadrupole_coupling_size_MHz": 1.15, "highest_NQR_line_MHz": 0.574}, "Ni3": {"Vzz_1e21_V_per_m2": 2.55, "asymmetry": 0.0, "isotope": "61Ni", "quadrupole_coupling_size_MHz": 9.98, "highest_NQR_line_MHz": 4.99}, "Zn1": {"Vzz_1e21_V_per_m2": -1.13, "asymmetry": 0.0, "isotope": "67Zn", "quadrupole_coupling_size_MHz": 3.33, "highest_NQR_line_MHz": 0.999}, "Zn2": {"Vzz_1e21_V_per_m2": -1.86, "asymmetry": 0.0, "isotope": "67Zn", "quadrupole_coupling_size_MHz": 5.5, "highest_NQR_line_MHz": 1.65}}}, "structure": {"cell": {"a": 2.625, "c": 16.806}, "sites": [["V", "1a", 0, 0, 0], ["Ni", "1d", 0.5, 0.5, 0.5], ["Ni", "2h", 0.5, 0.5, 0.1022], ["Ni", "2h", 0.5, 0.5, 0.3019], ["Zn", "2g", 0, 0, 0.2033], ["Zn", "2g", 0, 0, 0.4011]], "relaxed_in": "r²SCAN", "starting_structure": "a calculated one from the Alexandria database"}, "ground_state": {"method": "r²SCAN", "program": "our DFT code", "energy_above_hull_meV_per_atom": 10, "magnetic_order": "none"}, "notes_on_the_results": {"notes": ["By Löwdin's projections, V's d orbitals hold 4.00 electrons, and dxy + dx²−y² − (dxz + dyz)/2 − dz² is +0.25, with z along the axis of Vzz. These counts move charge from anions to cations, so they compare only between sites with like neighbours, and to about 0.03 electron. A positive imbalance makes Vzz more positive, but uneven p orbitals, which aren't counted, often outweigh it.", "The gradient at Ni1, Ni2 and Ni3 is less sure than the known error says. In our repeats of gradients over 0.3 × 10²¹ V/m² that passed our other checks, our DFT code's and VASP's sizes differed by over a quarter at 17 of 48 sites of Ni and 12 of 44 of Ir, against 4% of all others.", "At Ni1, Ni2, Ni3, Zn1 and Zn2, a coarser mesh of k-points may change the gradient by up to a quarter, or by 0.04 × 10²¹ V/m² where it is small."]}, "run_times": {"this_property": ["Our DFT code, r²SCAN single point with electric field gradients (10 atoms, 3,456 k-points): 28 s on 16 vCPUs (AMD EPYC).", "Our DFT code, r²SCAN single point with electric field gradients (10 atoms, 1,734 k-points): 58 s on 4 vCPUs (AMD EPYC).", "Our DFT code, r²SCAN single point (10 atoms, 784 k-points): 59 s on 4 vCPUs (AMD EPYC).", "Together these used 15 vCPU-minutes."]}}